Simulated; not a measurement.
{"material": "amorphous B₂Ca₂O₅ on monolayer WSe₂", "family": "amorphous insulators on monolayer channels", "design": {"channel": "WSe2", "host": "B", "guest": "Ca", "share": 0.5, "nitrogen": 0}, "what": "one periodic stack of amorphous B₂Ca₂O₅ and monolayer WSe₂, with two interfaces", "formula": "Ca32W12B32H8O84Se24", "method": "A stack is periodic, with one perfect trigonal prismatic sheet of 12 formula units between the two faces of a film of the insulator. The film was melted and quenched alone by the learned potential PET-MAD, with every mass set to 25 u, and four hydrogens on each face, which extra anions balance (two H₂O in an oxide). Restraints kept it within 21 Å, the anions apart, and each hydrogen on an anion near its face. That potential, with D3's dispersion, laid the sheet on the film and set the stack's height. Then r²SCAN+rVV10 relaxed its atoms for up to about eight steps at Γ, and r²SCAN at one other k-point lined up the sheet and the film's middle by the potentials at their atoms. The insulator's edges are medians over 6 cells of the glass alone, which PET-MAD quenched and r²SCAN relaxed. They are from PBE0 with 1/ε∞ of exact exchange, in one snapshot of PET-MAD's zero-point and 300 K vibrations. The sheet is cut from the 2H crystal, as r²SCAN+rVV10 relaxes that. Its edges are the free sheet's in HSE06, each moved as spin–orbit coupling moves r²SCAN's. The code is our DFT code, but for the crystal, the spin–orbit shifts and the glass's ε∞, which are VASP's.", "check_against_measurements": {"summary": "This method failed its check, against 20 barriers for holes by photoemission on MoS₂ and WS₂ of one or more layers. A change of insulator was 1.31 eV off (root mean square), where 0.5 was allowed and predicting no change gives 1.28. The values were 1.0 eV off, and the worst, one each of TiO₂ and ZnO, 2.5 eV. Three changes of channel on silica were 0.95 eV off, against 0.57. Six conduction edges by internal photoemission were from 0.4 eV too low to 1.4 eV too high. These figures are from before hydrogen was tethered to the anions in the melt. The channel's gap, which the barrier for electrons subtracts, is unchecked, as are the density, the permittivity and the bonds.", "properties": {}}, "caveats": ["The barriers rest on the dipoles of the film's faces, which the potential and the assumed amount of hydrogen set, and the standard errors leave that out. The potential feels no long-range field, and nothing keeps a film unpolarised. So a stack's barriers are for the film's middle, between faces whose own can differ by 2 eV. An insulator that is grown on a sheet may meet it quite differently, and its screening of the sheet's gap isn't included.", "A stack has a gap if r²SCAN gives it over 0.3 eV at its one k-point. The others are averaged in, and the mean is unsound if they are the majority.", "By our own rule, a cell is partly crystallised if its cations' strongest Bragg peak is over half a perfect crystal's. Glassy ones have 0.15 to 0.4 of it, and some lie between.", "The hybrid's gaps of these glasses can miss those of real films by about 2 eV either way. Silica's is 9.9 eV against a measured 8.9 (Afanas'ev and Stesmans, 2000).", "The quick quench leaves defects in some films, such as molecules of water, or silicon with under four anions."], "this_stack": {"electron_barrier_ev": 2.58, "hole_barrier_ev": 2.902, "r2scan_gap_at_one_k_point_ev": 2.244}, "mean_of_all_stacks": {"electron_barrier_ev": 2.714, "hole_barrier_ev": 2.768, "percent_with_a_gap": 100.0}, "partly_crystallised": false, "strongest_bragg_peak_of_the_cations": 0.166, "closest_pair_across_without_hydrogen": {"atoms": "Se–O", "angstrom": 3.0}, "hydrogens_on_no_anion": 0, "oxygens_with_two_or_more_hydrogens": 0, "quench_ps": 15.9, "structure_from_learned_potential": {"lattice_angstrom": [[11.424, 0.0, 0.0], [-5.712, 9.894, 0.0], [0.0, 0.0, 27.471]], "sites_fractional": [["W", 0.1702, 0.6785, 0.0577], ["Se", 0.8372, 0.346, 0.9987], ["Se", 0.8378, 0.3468, 0.1192], ["W", 0.3382, 0.0135, 0.0584], ["Se", 0.0029, 0.6791, 0.9978], ["Se", 0.0047, 0.6794, 0.1177], ["W", 0.1711, 0.1803, 0.0587], ["Se", 0.8368, 0.846, 0.998], ["Se", 0.8371, 0.8453, 0.1191], ["W", 0.337, 0.5118, 0.0585], ["Se", 0.0041, 0.1791, 0.9982], ["Se", 0.0045, 0.1796, 0.1196], ["W", 0.505, 0.8457, 0.0584], ["Se", 0.1703, 0.5119, 0.9975], ["Se", 0.1707, 0.5132, 0.119], ["W", 0.5037, 0.3459, 0.0588], ["Se", 0.1708, 0.0128, 0.9985], ["Se", 0.1706, 0.0127, 0.1186], ["W", 0.67, 0.6788, 0.0586], ["Se", 0.3375, 0.3456, 0.9978], ["Se", 0.3375, 0.3461, 0.1195], ["W", 0.8378, 0.0129, 0.059], ["Se", 0.5037, 0.6787, 0.9978], ["Se", 0.5035, 0.6789, 0.1191], ["W", 0.6703, 0.1795, 0.059], ["Se", 0.3384, 0.8464, 0.9981], ["Se", 0.3373, 0.8451, 0.1181], ["W", 0.8367, 0.513, 0.0586], ["Se", 0.5044, 0.1796, 0.9982], ["Se", 0.5034, 0.1791, 0.1194], ["W", 0.0033, 0.8455, 0.0582], ["Se", 0.6702, 0.5124, 0.9979], ["Se", 0.6707, 0.5131, 0.1194], ["W", 0.0047, 0.3458, 0.0588], ["Se", 0.6715, 0.0135, 0.9985], ["Se", 0.6702, 0.0122, 0.1193], ["Ca", 0.2321, 0.1735, 0.5844], ["Ca", 0.5223, 0.0605, 0.5709], ["O", 0.2753, 0.4725, 0.4625], ["B", 0.6198, 0.7962, 0.3985], ["O", 0.3854, 0.2082, 0.3445], ["O", 0.4263, 0.9879, 0.4836], ["O", 0.4633, 0.6456, 0.5339], ["O", 0.9129, 0.3289, 0.473], ["O", 0.9866, 0.8052, 0.3633], ["O", 0.6892, 0.305, 0.855], ["B", 0.8748, 0.524, 0.7064], ["B", 0.9647, 0.4722, 0.6334], ["O", 0.7255, 0.2714, 0.5884], ["Ca", 0.902, 0.2437, 0.5561], ["B", 0.2314, 0.9915, 0.7234], ["O", 0.4771, 0.8592, 0.6069], ["Ca", 0.4656, 0.1816, 0.8385], ["Ca", 0.2312, 0.2459, 0.7096], ["B", 0.9754, 0.0667, 0.643], ["O", 0.6022, 0.1386, 0.2523], ["O", 0.016, 0.1419, 0.5999], ["B", 0.2283, 0.0187, 0.8883], ["O", 0.8034, 0.7943, 0.7786], ["Ca", 0.9262, 0.4358, 0.3504], ["Ca", 0.9203, 0.9369, 0.5551], ["Ca", 0.4715, 0.6353, 0.6843], ["B", 0.1812, 0.4495, 0.4972], ["O", 0.4057, 0.4491, 0.7375], ["B", 0.2955, 0.8234, 0.3843], ["O", 0.5119, 0.0937, 0.6746], ["B", 0.7103, 0.6851, 0.7533], ["O", 0.268, 0.7497, 0.5692], ["O", 0.5283, 0.0306, 0.813], ["Ca", 0.742, 0.4616, 0.7939], ["O", 0.2923, 0.7269, 0.4078], ["O", 0.3466, 0.0243, 0.8961], ["B", 0.3125, 0.6359, 0.7874], ["Ca", 0.0202, 0.8103, 0.7902], ["O", 0.7072, 0.5447, 0.4119], ["O", 0.6158, 0.5764, 0.7826], ["Ca", 0.4859, 0.4643, 0.5839], ["O", 0.8717, 0.7164, 0.5594], ["Ca", 0.7879, 0.6734, 0.6346], ["Ca", 0.8396, 0.1269, 0.4277], ["O", 0.9147, 0.6094, 0.8426], ["O", 0.5022, 0.3023, 0.4564], ["O", 0.2358, 0.1424, 0.8776], ["B", 0.7804, 0.2648, 0.856], ["Ca", 0.3946, 0.8547, 0.8757], ["B", 0.1497, 0.9688, 0.4794], ["Ca", 0.023, 0.2924, 0.2719], ["O", 0.9995, 0.4847, 0.5863], ["O", 0.1694, 0.8396, 0.2089], ["B", 0.0012, 0.4607, 0.4621], ["Ca", 0.9294, 0.6924, 0.4341], ["O", 0.5472, 0.4419, 0.3463], ["O", 0.9319, 0.564, 0.6574], ["O", 0.9812, 0.5231, 0.4235], ["O", 0.3867, 0.1161, 0.6087], ["O", 0.0425, 0.1484, 0.4019], ["O", 0.3047, 0.0961, 0.6884], ["Ca", 0.0519, 0.6762, 0.5456], ["O", 0.6024, 0.8809, 0.6802], ["Ca", 0.2885, 0.5294, 0.3825], ["O", 0.6911, 0.8348, 0.5412], ["Ca", 0.165, 0.4255, 0.6138], ["B", 0.7878, 0.611, 0.5279], ["O", 0.3073, 0.3601, 0.6349], ["O", 0.1509, 0.4989, 0.3149], ["O", 0.9991, 0.1273, 0.6875], ["O", 0.9404, 0.6223, 0.7403], ["B", 0.7108, 0.1422, 0.241], ["O", 0.89, 0.4277, 0.2645], ["O", 0.3403, 0.3636, 0.3897], ["O", 0.4112, 0.7135, 0.7534], ["O", 0.9636, 0.646, 0.2268], ["O", 0.5957, 0.8649, 0.8856], ["O", 0.14, 0.3533, 0.5314], ["O", 0.1066, 0.8981, 0.8836], ["Ca", 0.147, 0.033, 0.3571], ["O", 0.5951, 0.6805, 0.6066], ["B", 0.7037, 0.9403, 0.5139], ["O", 0.1603, 0.7219, 0.9089], ["O", 0.102, 0.8334, 0.4827], ["Ca", 0.208, 0.2333, 0.4624], ["B", 0.5527, 0.0192, 0.4713], ["O", 0.8257, 0.1585, 0.2312], ["B", 0.0607, 0.7729, 0.2391], ["O", 0.5011, 0.341, 0.7866], ["Ca", 0.1008, 0.5628, 0.8473], ["O", 0.3494, 0.6535, 0.8361], ["B", 0.6001, 0.9258, 0.6349], ["B", 0.0251, 0.1893, 0.3569], ["B", 0.4869, 0.2976, 0.5056], ["O", 0.0555, 0.8331, 0.2818], ["O", 0.2435, 0.8784, 0.722], ["O", 0.6633, 0.4412, 0.6044], ["O", 0.1198, 0.5336, 0.4909], ["O", 0.1273, 0.0397, 0.5163], ["B", 0.4057, 0.1022, 0.6566], ["O", 0.9057, 0.6098, 0.3116], ["B", 0.4161, 0.3338, 0.3609], ["O", 0.6929, 0.6843, 0.7049], ["O", 0.6574, 0.5736, 0.5188], ["B", 0.3419, 0.7497, 0.6077], ["O", 0.5152, 0.6804, 0.4028], ["O", 0.7217, 0.9107, 0.396], ["Ca", 0.5793, 0.2971, 0.2945], ["O", 0.7702, 0.1543, 0.8326], ["O", 0.6981, 0.362, 0.3658], ["B", 0.6577, 0.0523, 0.8077], ["O", 0.9078, 0.3454, 0.8797], ["O", 0.156, 0.0183, 0.7541], ["O", 0.6805, 0.9759, 0.7754], ["Ca", 0.729, 0.3649, 0.4578], ["B", 0.1475, 0.7986, 0.8748], ["O", 0.1904, 0.7971, 0.8286], ["Ca", 0.7417, 0.2251, 0.6682], ["O", 0.6986, 0.0394, 0.6138], ["O", 0.8265, 0.0489, 0.5069], ["O", 0.6346, 0.1201, 0.4411], ["Ca", 0.1541, 0.6563, 0.7093], ["Ca", 0.427, 0.1091, 0.4145], ["B", 0.8739, 0.5523, 0.2622], ["B", 0.5772, 0.7161, 0.5607], ["O", 0.3833, 0.3075, 0.5247], ["B", 0.4965, 0.4464, 0.7669], ["O", 0.2952, 0.6551, 0.6444], ["Ca", 0.4717, 0.9302, 0.7334], ["B", 0.9783, 0.7491, 0.3206], ["O", 0.9119, 0.9257, 0.6394], ["O", 0.5861, 0.2885, 0.5328], ["O", 0.2133, 0.0426, 0.4375], ["O", 0.73, 0.4978, 0.2497], ["Ca", 0.8095, 0.9372, 0.7162], ["O", 0.3067, 0.9228, 0.361], ["B", 0.664, 0.3438, 0.5783], ["O", 0.5861, 0.9276, 0.4945], ["O", 0.0842, 0.172, 0.3161], ["O", 0.9424, 0.2471, 0.3521], ["O", 0.1811, 0.5537, 0.7735], ["Ca", 0.5113, 0.5238, 0.4597], ["Ca", 0.5839, 0.7616, 0.8165], ["O", 0.9778, 0.3831, 0.6623], ["Ca", 0.3524, 0.7429, 0.4952], ["B", 0.6573, 0.4558, 0.3755], ["O", 0.8519, 0.5538, 0.5028], ["O", 0.7676, 0.4029, 0.7159], ["H", 0.8548, 0.3808, 0.2341], ["H", 0.1787, 0.578, 0.2951], ["H", 0.2338, 0.928, 0.2205], ["H", 0.7204, 0.5412, 0.2211], ["H", 0.6774, 0.9363, 0.8994], ["H", 0.8859, 0.6149, 0.875], ["H", 0.1522, 0.1337, 0.8664], ["H", 0.8914, 0.3918, 0.906]]}, "structure_after_r2scan": {"lattice_angstrom": [[11.424, 0.0, 0.0], [-5.712, 9.894, 0.0], [0.0, 0.0, 27.471]], "sites_fractional": [["W", 0.1687, 0.707, 0.0565], ["Se", 0.836, 0.3742, 0.9969], ["Se", 0.836, 0.3744, 0.1181], ["W", 0.337, 0.0408, 0.0568], ["Se", 0.0021, 0.7071, 0.9956], ["Se", 0.0024, 0.7075, 0.1167], ["W", 0.1696, 0.2076, 0.057], ["Se", 0.8357, 0.8742, 0.996], ["Se", 0.8362, 0.8738, 0.1178], ["W", 0.3359, 0.5403, 0.0573], ["Se", 0.0028, 0.2075, 0.9963], ["Se", 0.0032, 0.2072, 0.1181], ["W", 0.5035, 0.8737, 0.0569], ["Se", 0.1691, 0.5398, 0.9963], ["Se", 0.1692, 0.5414, 0.118], ["W", 0.5026, 0.3736, 0.0572], ["Se", 0.1699, 0.0408, 0.9964], ["Se", 0.1695, 0.0406, 0.1173], ["W", 0.6691, 0.7075, 0.0569], ["Se", 0.3362, 0.3741, 0.9962], ["Se", 0.336, 0.3737, 0.118], ["W", 0.8363, 0.0409, 0.0572], ["Se", 0.5018, 0.7061, 0.9961], ["Se", 0.5029, 0.7074, 0.1179], ["W", 0.6689, 0.2071, 0.0574], ["Se", 0.3366, 0.8735, 0.9963], ["Se", 0.3368, 0.8734, 0.1172], ["W", 0.836, 0.5414, 0.057], ["Se", 0.5031, 0.2075, 0.9961], ["Se", 0.5023, 0.2069, 0.1181], ["W", 0.0022, 0.8735, 0.0567], ["Se", 0.669, 0.5405, 0.9962], ["Se", 0.6694, 0.5412, 0.1178], ["W", 0.003, 0.3738, 0.0574], ["Se", 0.6699, 0.0414, 0.9963], ["Se", 0.669, 0.0401, 0.1179], ["Ca", 0.2334, 0.1722, 0.5836], ["Ca", 0.5294, 0.0545, 0.5752], ["O", 0.2744, 0.4667, 0.4633], ["B", 0.6136, 0.795, 0.4077], ["O", 0.3848, 0.2065, 0.3429], ["O", 0.4139, 0.9425, 0.4637], ["O", 0.4659, 0.6348, 0.535], ["O", 0.9113, 0.321, 0.4775], ["O", 0.9848, 0.7995, 0.3638], ["O", 0.6797, 0.2909, 0.8534], ["B", 0.8834, 0.5128, 0.7098], ["B", 0.9656, 0.459, 0.6318], ["O", 0.7254, 0.263, 0.5903], ["Ca", 0.9043, 0.2358, 0.562], ["B", 0.2403, 0.9919, 0.7252], ["O", 0.4852, 0.8519, 0.6072], ["Ca", 0.4572, 0.1686, 0.8347], ["Ca", 0.2352, 0.2424, 0.7104], ["B", 0.9795, 0.0533, 0.6443], ["O", 0.6011, 0.1336, 0.2562], ["O", 0.0192, 0.1273, 0.601], ["B", 0.2236, 0.0073, 0.8859], ["O", 0.8065, 0.787, 0.7795], ["Ca", 0.9245, 0.4276, 0.3501], ["Ca", 0.9223, 0.9284, 0.5552], ["Ca", 0.4732, 0.6293, 0.6846], ["B", 0.1793, 0.442, 0.4978], ["O", 0.4067, 0.4475, 0.7387], ["B", 0.281, 0.8123, 0.3811], ["O", 0.5106, 0.0826, 0.6707], ["B", 0.7124, 0.6778, 0.7545], ["O", 0.2804, 0.7458, 0.566], ["O", 0.5262, 0.0192, 0.8124], ["Ca", 0.7434, 0.4554, 0.7959], ["O", 0.2671, 0.7063, 0.4008], ["O", 0.343, 0.0158, 0.8942], ["B", 0.3114, 0.6275, 0.7864], ["Ca", 0.0221, 0.8066, 0.7916], ["O", 0.704, 0.537, 0.4132], ["O", 0.6169, 0.5699, 0.7839], ["Ca", 0.4929, 0.4591, 0.585], ["O", 0.8759, 0.7093, 0.5611], ["Ca", 0.7945, 0.6691, 0.6368], ["Ca", 0.8432, 0.1258, 0.4319], ["O", 0.9139, 0.6028, 0.8454], ["O", 0.502, 0.2893, 0.4574], ["O", 0.2281, 0.1288, 0.8736], ["B", 0.7731, 0.2535, 0.8562], ["Ca", 0.3932, 0.8469, 0.8754], ["B", 0.1499, 0.9663, 0.4779], ["Ca", 0.0204, 0.2808, 0.273], ["O", 0.0076, 0.4903, 0.5859], ["O", 0.161, 0.8525, 0.2067], ["B", 0.9972, 0.4508, 0.4642], ["Ca", 0.9286, 0.6824, 0.4333], ["O", 0.5478, 0.4402, 0.3463], ["O", 0.9424, 0.5488, 0.6616], ["O", 0.9712, 0.5062, 0.4246], ["O", 0.3769, 0.1006, 0.6075], ["O", 0.042, 0.1431, 0.4039], ["O", 0.3101, 0.0947, 0.6892], ["Ca", 0.0616, 0.6784, 0.5441], ["O", 0.607, 0.8745, 0.6813], ["Ca", 0.2835, 0.5199, 0.3823], ["O", 0.6905, 0.8286, 0.5414], ["Ca", 0.1757, 0.4307, 0.6117], ["B", 0.7935, 0.6054, 0.529], ["O", 0.3121, 0.3591, 0.635], ["O", 0.146, 0.4855, 0.3149], ["O", 0.0055, 0.1137, 0.6889], ["O", 0.9419, 0.6174, 0.7419], ["B", 0.7091, 0.1373, 0.244], ["O", 0.8904, 0.4233, 0.2639], ["O", 0.3427, 0.3608, 0.3906], ["O", 0.4084, 0.7077, 0.7521], ["O", 0.971, 0.6448, 0.2271], ["O", 0.5947, 0.858, 0.8852], ["O", 0.1404, 0.3471, 0.5324], ["O", 0.1031, 0.8848, 0.8823], ["Ca", 0.1474, 0.0268, 0.3573], ["O", 0.5995, 0.6752, 0.6075], ["B", 0.7037, 0.9418, 0.5192], ["O", 0.1615, 0.7114, 0.9084], ["O", 0.0959, 0.8299, 0.481], ["Ca", 0.2113, 0.2289, 0.4623], ["B", 0.5487, 0.0057, 0.4689], ["O", 0.8229, 0.1524, 0.2332], ["B", 0.0597, 0.7753, 0.2386], ["O", 0.5035, 0.334, 0.7838], ["Ca", 0.102, 0.5519, 0.8469], ["O", 0.3491, 0.645, 0.8348], ["B", 0.6066, 0.9178, 0.6357], ["B", 0.0216, 0.1808, 0.3587], ["B", 0.4875, 0.2902, 0.5064], ["O", 0.052, 0.8316, 0.2821], ["O", 0.2518, 0.8785, 0.7224], ["O", 0.669, 0.4362, 0.6064], ["O", 0.1193, 0.5271, 0.4908], ["O", 0.1291, 0.038, 0.5151], ["B", 0.4025, 0.0926, 0.6553], ["O", 0.9125, 0.6061, 0.3118], ["B", 0.4162, 0.3308, 0.3606], ["O", 0.6936, 0.6763, 0.7062], ["O", 0.6627, 0.567, 0.5197], ["B", 0.3491, 0.7454, 0.6062], ["O", 0.5034, 0.6851, 0.4145], ["O", 0.7205, 0.9048, 0.4036], ["Ca", 0.5794, 0.2986, 0.2926], ["O", 0.7653, 0.1405, 0.8358], ["O", 0.6961, 0.3569, 0.3653], ["B", 0.6562, 0.0407, 0.8091], ["O", 0.8998, 0.3419, 0.8788], ["O", 0.1697, 0.0189, 0.758], ["O", 0.6816, 0.9662, 0.7766], ["Ca", 0.7294, 0.3584, 0.4597], ["B", 0.1455, 0.7861, 0.8742], ["O", 0.1887, 0.7839, 0.8278], ["Ca", 0.7426, 0.2136, 0.6704], ["O", 0.7062, 0.032, 0.6149], ["O", 0.8281, 0.0448, 0.51], ["O", 0.6376, 0.1174, 0.4444], ["Ca", 0.1622, 0.6596, 0.71], ["Ca", 0.4314, 0.1026, 0.4104], ["B", 0.8798, 0.5501, 0.262], ["B", 0.5799, 0.7094, 0.5617], ["O", 0.387, 0.3078, 0.5245], ["B", 0.4982, 0.4414, 0.7668], ["O", 0.2982, 0.6528, 0.6437], ["Ca", 0.4765, 0.925, 0.7332], ["B", 0.9793, 0.7452, 0.3209], ["O", 0.9122, 0.912, 0.6408], ["O", 0.5847, 0.2809, 0.5351], ["O", 0.2194, 0.0412, 0.437], ["O", 0.7358, 0.4985, 0.2498], ["Ca", 0.812, 0.9297, 0.7174], ["O", 0.2982, 0.9162, 0.3589], ["B", 0.6659, 0.3371, 0.5801], ["O", 0.585, 0.9406, 0.5061], ["O", 0.0791, 0.1615, 0.3178], ["O", 0.9385, 0.2379, 0.3538], ["O", 0.1798, 0.5443, 0.7723], ["Ca", 0.511, 0.5153, 0.4622], ["Ca", 0.5824, 0.7522, 0.817], ["O", 0.9669, 0.3518, 0.6529], ["Ca", 0.3573, 0.7269, 0.4904], ["B", 0.6564, 0.4508, 0.3758], ["O", 0.8582, 0.5498, 0.5034], ["O", 0.782, 0.3889, 0.7208], ["H", 0.8578, 0.3786, 0.2329], ["H", 0.1749, 0.566, 0.2956], ["H", 0.2188, 0.9427, 0.2186], ["H", 0.7248, 0.5562, 0.227], ["H", 0.6762, 0.9328, 0.8979], ["H", 0.8901, 0.6178, 0.8776], ["H", 0.1438, 0.1167, 0.8614], ["H", 0.8822, 0.4024, 0.8981]]}, "definitions": "The barrier for holes is the channel's valence edge less the insulator's, and that for electrons is the insulator's conduction edge less the channel's. By our own rule, the glass's valence edge passes over one filled level for every 20 anions, which in oxides usually puts it 0.2 to 0.7 eV under the highest, and with nitrogen can put it further. Its conduction edge passes over up to as many empty levels that are spread over fewer than ten atoms.", "run_times": ["r²SCAN and HSE06 on the channel in our DFT code, 2 runs (3 to 12 atoms): 24 to 45 s each on 16 vCPUs (AMD EPYC, Intel Xeon).", "melt, quench and vibrations of the glass with PET-MAD, 6 runs (126 atoms): 2,785 to 2,914 s each on 4 vCPUs (AMD EPYC).", "r²SCAN relaxation of the glass in our DFT code, 6 runs (126 atoms): 351 to 1,269 s each on 16 vCPUs (AMD EPYC).", "levels of the glass in our DFT code, once with HSE06 and twice with dielectric-dependent PBE0, 6 runs (126 atoms): 346 to 601 s each on 16 vCPUs (AMD EPYC, Intel Xeon).", "melt and quench of the film with PET-MAD, 16 runs (156 atoms): 1,121 to 3,226 s each on 4 vCPUs (AMD EPYC, Intel Xeon).", "relaxation of the sheet on the film with PET-MAD and D3, 16 runs (192 atoms): 488 to 885 s each on 4 vCPUs (AMD EPYC).", "r²SCAN+rVV10 relaxation of the stack in our DFT code, 16 runs (192 atoms): 88 to 141 s each on 16 vCPUs (AMD EPYC)."]}